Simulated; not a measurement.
{"title": "Diffusion of Re through Al₃Sc, by Al vacancies", "series": ["Guests in Al₃Sc, on the Al site", "Re in intermetallic compounds, on a host atom's site"], "method": "Plane-wave PAW DFT in our DFT code, in a neutral periodic cell of the ideal crystal, of fixed size, at 0 K, with no zero-point energy or spin–orbit coupling. The learned potential PET-OMat-S 1.0 proposed starting structures, and gives none of the values. r²SCAN relaxed them with quicker settings: a 2×2×2 k-mesh, a smearing of 0.2 eV, coarser grids, larger cores for a host's late metals, and plane waves that fade out around 390 eV. r²SCAN's energies are single points at those structures, on a 6×6×6 mesh (interpolated from a coarser one) with that cutoff at 450 eV and a search for lower electronic and magnetic states, and are extrapolated from a smearing of 0.1 eV to none. PBEsol, RPBE and optB86b-vdW gave single points on the coarse mesh, with spin only where r²SCAN has moments and with those structures stretched to each one's own lattice, and take r²SCAN's correction for the mesh.", "search": "The potential found 12 forms and tried 57 paths between them. r²SCAN then made 13 relaxations, screened the saddles that could matter by single points, and made 3 climbing-image elastic bands, from bent starts. No saddle's vibrations were calculated. The search allows one vacancy, within 5.3 Å of the guest, and at most one host atom on a wrong site, so it leaves out clusters of vacancies. This is diffusion through the perfect lattice, while in a real film grain boundaries are often much faster.", "definitions": "The migration barrier is the highest saddle of the lowest path found on which the guest can travel without end, over the defect's lowest form. The pair has to travel as a whole, so the vacancy must also get round the guest, or leave it and come back. A binding energy is positive where the two attract. The activation energies are the highest saddle over the lone guest on its site, with and without the cost of making the vacancy, and hold at low temperature while few guests are paired. But where a vacancy costs less than the binding energy, most guests on these sites are paired in equilibrium, so the one with equilibrium vacancies counts from the pair, and equals the migration barrier. Clusters aren't allowed for. A guest that prefers another sort of site has to pay that difference too. A removed host atom goes to a reservoir at either of two limits. Each is where the host meets that pure element (face-centred cubic Al; hexagonal close-packed Sc) or, if that comes first, where the other element's vacancies cost nothing. Each method has its own limits, which are named as in r²SCAN. These are outer bounds, which ignore antisites, the host's other compounds and any that the guest would form. A relaxation volume is by how much the defect would swell a free crystal, and directions are on the conventional cell's three axes.", "known_errors": "Against measurements, the main method's activation energies with equilibrium vacancies, taken at a pure element's chemical potential or midway between the two and not at these records' narrower limits, were 51% off on average (2.25 eV, and at worst 101% too high, for Mo in MoSi₂) for 10 cases in TiC, ZrC, NbC, NiAl, MoSi₂, TiSi₂, CoSi₂ and TiN, and 9 were too high. That misses our mark for the values. The other functionals erred alike. The cell's size and the search's limits explain a part. The rest, which wasn't tested, is probably that real samples are off stoichiometry, and diffuse by clusters of defects or along boundaries. So diffusion in a real film may be many decades faster. The barrier wasn't checked apart from the other terms. In tests, a final mesh 1.6 times as dense moved 9 barriers by 0.01 eV on average (0.4% of their size, and 0.03 eV at most), and 21 vacancies' formation energies by 0.03 eV on average (1.4% of their size, and 0.13 eV at most). Cells of twice the size moved 14 barriers by 0.09 eV on average (3.0% of their size, and 0.39 eV at most), and 12 vacancies' formation energies by 0.07 eV on average (2.3% of their size, and 0.29 eV at most). VASP in our DFT code's place moved 7 barriers by 0.01 eV on average (0.3% of their size, and 0.02 eV at most), and 4 vacancies' formation energies by 0.01 eV on average (0.3% of their size, and 0.02 eV at most). The search can miss a lower path or form. Of 53 routes that a test searched again, twice as hard and with other potentials, 4 ended with a saddle or a resting form over 0.1 eV lower, and 2 with one that much higher, by up to 23% of the barrier. Binding energies are less sure in proportion. The denser mesh moved 7 of them by 0.03 eV on average (9% of their size, and 0.06 eV at most), and the larger cells moved 10 by 0.04 eV (10%, and 0.14 eV at most).", "host": {"name": "Al₃Sc", "structure": "Cu₃Au type", "space_group": "Pm-3m (221)", "r²SCAN lattice constants, Å": [4.087, 4.087, 4.087], "r²SCAN bulk modulus, GPa": 94, "supercell": "108 sites, at least 12.26 Å from their images", "formation energy, eV per atom": {"r²SCAN": -0.49, "PBEsol": -0.47, "RPBE": -0.44, "optB86b-vdW": -0.48}, "r²SCAN mean Bader charges, e": {"Al": -0.42, "Sc": 1.26}, "r²SCAN chemical potentials, in eV from the pure elements'": {"Al-rich": {"Al": 0.0, "Sc": -1.97}, "Sc-rich": {"Al": -0.66, "Sc": 0.0}}}, "values": {"migration barrier, eV": {"r²SCAN": 2.55, "PBEsol": 2.45, "RPBE": 2.32, "optB86b-vdW": 2.35}, "vacancy's formation energy, eV": {"against pure Al": {"r²SCAN": 1.51, "PBEsol": 1.57, "RPBE": 1.35, "optB86b-vdW": 1.45}, "Al-rich": {"r²SCAN": 1.51, "PBEsol": 1.57, "RPBE": 1.35, "optB86b-vdW": 1.45}, "Sc-rich": {"r²SCAN": 0.86, "PBEsol": 0.94, "RPBE": 0.76, "optB86b-vdW": 0.81}}, "activation energy with equilibrium vacancies, eV": {"Al-rich": {"r²SCAN": 3.93, "PBEsol": 3.9, "RPBE": 3.54, "optB86b-vdW": 3.7}, "Sc-rich": {"r²SCAN": 3.28, "PBEsol": 3.27, "RPBE": 2.96, "optB86b-vdW": 3.06}}, "binding energy of the lowest pair, eV": {"r²SCAN": 0.13, "PBEsol": 0.12, "RPBE": 0.12, "optB86b-vdW": 0.11}, "activation energy at a fixed concentration of vacancies, eV": {"r²SCAN": 2.42, "PBEsol": 2.33, "RPBE": 2.2, "optB86b-vdW": 2.25}, "r²SCAN binding energy of a pair 5.01 Å apart, partly with the quicker settings, eV": -0.08, "the path's highest hop that moves the guest": {"in which": "the guest moves 3.02 Å", "its top over the lowest pair, eV": {"r²SCAN": 2.55, "PBEsol": 2.45, "RPBE": 2.32, "optB86b-vdW": 2.35}}, "directions": "That barrier is for travel in all three dimensions.", "agreement": "r²SCAN, PBEsol, RPBE and optB86b-vdW put the migration barrier from 2.32 to 2.55 eV, a spread of 9% of r²SCAN's value."}, "rates": {"about": "Each is log₁₀ of a rate in s⁻¹, as ν exp(−E/kT) with that functional's energy. ν is 2.4 THz, the frequency in a sine-shaped well of the limiting hop's r²SCAN height, length and mass. That leaves out the entropy and the number of equivalent hops, which can add two or more decades, and an error of 0.1 eV is 0.75 decades at 400 °C.", "one pair's passages over the highest saddle": {"100 °C": {"r²SCAN": -22.1, "PBEsol": -20.7, "RPBE": -18.9, "optB86b-vdW": -19.4}, "400 °C": {"r²SCAN": -6.7, "PBEsol": -6.0, "RPBE": -5.0, "optB86b-vdW": -5.2}, "800 °C": {"r²SCAN": 0.4, "PBEsol": 0.9, "RPBE": 1.5, "optB86b-vdW": 1.3}}}, "the lowest form, in r²SCAN": {"form": "The guest is on a site of Al, 0.05 Å from its centre. Empty site: Al (4.0 Å from the guest).", "guest's nearest atoms' distances, Å": {"Al": [2.75, 2.75, 2.77, 2.77, 2.77, 2.77, 2.79, 2.79], "Sc": [2.86, 2.86, 2.94, 2.94]}, "guest's Bader charge, e": -3.41, "guest's Bader volume, Å³": 32.4, "guest's moment, μB": 0.0, "relaxation volume, Å³": -2.5, "atoms around the guest (x y z from it, Å)": "Al 1.90 0.00 -1.98; Al 1.90 0.00 1.98; Al -0.04 1.95 -1.97; Al -0.04 -1.95 1.97; Al -0.04 -1.95 -1.97; Al -0.04 1.95 1.97; Al -1.98 0.00 -1.97; Al -1.98 0.00 1.97; Sc 2.00 2.05 0.00; Sc 2.00 -2.05 0.00; Sc -2.11 2.05 0.00; Sc -2.11 -2.05 0.00"}, "the highest saddle, in r²SCAN": {"on a hop in which": "the guest moves 3.02 Å", "guest's nearest atoms' distances, Å": {"Al": [2.48, 2.48, 2.59, 2.72], "Sc": [2.82, 2.82]}, "guest's Bader charge, e": -3.09, "guest's Bader volume, Å³": 36.6, "guest's moment, μB": 0.0, "relaxation volume, Å³": -1.4, "atoms around the guest (x y z from it, Å)": "Al -2.26 0.42 0.92; Al 2.26 0.42 0.92; Al 0.00 2.44 0.86; Al 0.00 0.37 2.70; Sc -2.05 -1.60 -1.09; Sc 2.05 -1.60 -1.09; Sc -2.02 2.40 -1.13; Sc 2.02 2.40 -1.13; Al 0.00 -1.60 -3.10"}, "path": {"about": "Energies here are r²SCAN's with the quicker settings, over form A, which is the lowest with the final ones. These hops can be repeated without end, and each round advances the guest by 2.36 Å along [1 -1 -1] on average.", "forms": {"A": {"energy, eV": 0.0, "form": "The guest is on a site of Al, 0.05 Å from its centre. Empty site: Al (4.0 Å from the guest)."}, "B": {"energy, eV": 0.69, "form": "The guest is on a site of Al, 0.07 Å from its centre. Empty site: Al (3.0 Å from the guest)."}}, "hops": [{"from": "A", "to": "B", "in which": "an atom of Al moves 2.9 Å", "top, eV": 1.54}, {"from": "B", "to": "B", "in which": "the guest moves 3.02 Å", "top, eV": 2.67}, {"from": "B", "to": "B", "in which": "an atom of Al moves 2.53 Å", "top, eV": 1.2}, {"from": "B", "to": "A", "in which": "an atom of Al moves 2.9 Å", "top, eV": 1.54}]}, "run_times": ["r²SCAN relaxation of the perfect supercell, in our DFT code (108 atoms): 33 s on 16 vCPUs (AMD EPYC).", "r²SCAN single points at the full cutoff, on the fine mesh with a search for lower electronic states, and on the coarse mesh, in our DFT code, 2 runs (107 to 108 atoms): 338 to 340 s each on 16 vCPUs (AMD EPYC).", "single points in PBEsol, RPBE, optB86b-vdW, in our DFT code, 2 runs (107 to 108 atoms): 67 to 72 s each on 8 vCPUs (AMD EPYC).", "relaxations of a reference crystal or molecule in each functional, in our DFT code, 8 runs (1 to 4 atoms): 5 to 20 s each on 8 vCPUs (AMD EPYC).", "a search for forms and paths with the learned potential PET-OMat-S 1.0, which only proposes structures (107 atoms): 554 s on 8 vCPUs (AMD EPYC).", "a stretch of the search for the lowest path, which is many r²SCAN relaxations and elastic bands, in our DFT code (107 atoms): 80 s on one H100.", "r²SCAN single points at the full cutoff, on the fine mesh with a search for lower electronic states, and on the coarse mesh, in our DFT code, 3 runs (107 to 108 atoms): 27 to 35 s each on one H100.", "single points in PBEsol, RPBE, optB86b-vdW, in our DFT code, 2 runs (107 to 108 atoms): 10 to 13 s each on one H100.", "a search for single sites' forms with the learned potential PET-OMat-S 1.0, which only proposes structures, 2 runs (107 to 108 atoms): 60 to 114 s each on 4 vCPUs (AMD EPYC, Intel Xeon).", "r²SCAN relaxations of one site, in our DFT code, 2 runs (107 to 108 atoms): 89 to 142 s each on 8 vCPUs (AMD EPYC)."]}